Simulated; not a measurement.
{"formula": "CrRuRh6", "space_group": "P4/mmm", "property": "Mössbauer parameters", "of": {"nucleus": "99Ru"}, "method": {"name": "r²SCAN", "program": "dft", "known_error": "In our tests its isomer shifts missed 11 measured ones by 0.06 mm/s on average, of a range of 1.9."}, "notes": ["The parameters are for atoms at rest. Velocities are for the γ ray of 89.4 keV. The coupling is eQVzz, for the excited level's tabulated quadrupole moment Q of +231 mb (Stone, IAEA, INDC(NDS)-0833, 2021).", "The hyperfine field rests on the calculated magnetic order, leaves out its orbital and dipolar parts, which can be as large, and isn't given as a value. In our tests on two oxides, with parallel spins, it was 0.9 and 2.9 times the measured one.", "The isomer shift is against Ru metal, from the density at the nucleus by a straight line that is fitted to the measured shifts of 11 sites. Four of those are complex ions, which we calculated in salts of our own choice. We haven't compared this nucleus's calculated couplings with measured ones.", "The gradients are those of the magnetic state, whose order, uneven filling of the orbitals or slight distortion can give a site a gradient or an asymmetry that the structure's symmetry forbids.", "The remaining notes are on the crystal's structure and ground state.", "r²SCAN puts the magnetic metals Cr, Fe and Co too low in energy beside many of their compounds, so one that has been made can seem unstable, most of all where that element is among its competing phases.", "r²SCAN can give a metal moments that are too large, or that the real one lacks, and can choose the wrong order."], "caution": "Some of these results are doubtful; see the notes after them.", "structure": {"cell": {"a": 5.361, "c": 3.798}, "sites": [["Cr", "1a", 0, 0, 0], ["Ru", "1c", 0.5, 0.5, 0], ["Rh", "2f", 0, 0.5, 0], ["Rh", "4k", 0.2516, 0.2516, 0.5]], "relaxed_in": "r²SCAN", "starting_structure": "a calculated one from the Alexandria database"}, "values": {"sites": {"Ru": {"isomer_shift_mm_per_s": -0.06, "quadrupole_coupling_mm_per_s": 0.16, "Vzz_1e21_V_per_m2": 2.11, "asymmetry": 0, "Vzz_axis": "along c", "contact_hyperfine_field_T": null}}}, "ground_state": {"method": "r²SCAN", "program": "dft", "energy_above_hull_meV_per_atom": 22, "magnetic_order": "antiferromagnetic"}, "notes_on_the_results": {"notes": ["At Ru, a coarser mesh of k-points changes the quadrupole coupling by 0.02 mm/s.", "At Ru the calculation gives a contact hyperfine field of size 3.7 T.", "By Löwdin's projections, Ru's d orbitals hold 7.17 electrons, and dxy + dx²−y² − (dxz + dyz)/2 − dz² is +0.04, with z along the axis of Vzz. These counts move charge from anions to cations, so they compare only between sites with like neighbours, and to about 0.03 electron. A positive imbalance makes Vzz more positive, but uneven p orbitals, which aren't counted, often outweigh it."]}, "run_times": {"this_property": ["r²SCAN single point with electric field gradients, 2 runs (32 atoms, spin-polarised): 55 s (256 k-points) and 69 s (128 k-points) on 16 vCPUs.", "r²SCAN single point (32 atoms, 196 k-points, spin-polarised): 1.9 min on 16 vCPUs (Intel Xeon).", "Together these used 64 vCPU-minutes."]}}